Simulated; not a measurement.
{"formula": "NbMn2", "space_group": "P6_3/mmc", "property": "relaxed structure and ground state", "method": {"name": "LDA", "program": "dft", "in_general": "The crystal is relaxed with density functional theory in a plane-wave PAW code, using LDA, the local density approximation, with spin. DFT starts from a learned potential's guess (PET-MAD or PET-OMat) where that lies near the starting structure, and from the starting structure too where the guess goes far. A few collinear magnetic orders are tried wherever a moment survives, and the relaxation keeps the starting symmetry unless such an order lowers it. All this is at 0 K, for perfectly ordered crystals, without zero-point energy, spin–orbit coupling, a Hubbard U or long-range dispersion forces.", "caveats": ["Its PAW files were made for PBE, and in tests two programs' LDA formation energies typically differed by 0.01 eV per atom, and by 0.02 in oxides."]}, "structure": {"cell": {"a": 4.714, "c": 7.735}, "sites": [["Nb", "4f", "1/3", "2/3", 0.0621], ["Mn", "2a", 0, 0, 0], ["Mn", "6h", 0.8287, 0.6574, 0.25]], "relaxed_in": "LDA", "starting_structure": "a calculated one from the Materials Project", "before_relaxation": {"space_group": "P6_3/mmc", "cell": {"a": 5.088, "c": 7.937}, "sites": [["Nb", "4f", "1/3", "2/3", 0.0601], ["Mn", "2a", 0, 0, 0], ["Mn", "6h", 0.8302, 0.6604, 0.25]]}}, "values": {"volume_Å3_per_atom": 12.41, "density_g_per_cm3": 9.05, "formation_energy_eV_per_atom": -0.14, "band_gap_eV": 0.0, "magnetic_order": "none"}, "notes_on_the_results": {"notes": ["Relaxed NbMn₂: space group P6_3/mmc, 12 atoms in the primitive cell, 12.41 Å³ per atom, 9.05 g/cm³", "Neighbours: Nb has 12 Mn (3 at 2.75, 3 at 2.76 and 6 at 2.77 Å) and 4 Nb (3 at 2.89 and 1 at 2.91 Å). Mn1 has 6 Mn at 2.39 Å and 6 Nb at 2.76 Å [icosahedron]. Mn2 has 6 Mn (2 at 2.29, 2 at 2.39 and 2 at 2.42 Å) and 6 Nb (2 at 2.75 and 4 at 2.77 Å) [icosahedron].", "DFT ends in this structure both from the starting structure and from a learned potential's guess.", "Formation energy: −0.140 eV per atom, from bcc Nb (space group Im-3m) and α-Mn (space group I-43m).", "Magnetism: no moments. No lower state came from starting with parallel or opposed spins.", "Band gap (LDA): none, so it is a metal. The density of states at the Fermi level, averaged over about 0.1 eV, is 1.56 per eV per atom."]}, "run_times": {"this_calculation": ["LDA single point, 16 runs (12 atoms): from 7 s (320 k-points, light settings) to 96 s (320 k-points, spin-polarised, light settings) on 4 vCPUs, summing to 7.3 min.", "LDA single point, 7 runs (spin-polarised, light settings): from 18 s to 47 s (both of those: 24 atoms, 160 k-points) on 16 vCPUs, summing to 2.8 min.", "LDA relaxation, 4 runs (12 atoms): from 11 s (320 k-points, 6 steps) to 28 s (144 k-points, 2 steps) on 4 vCPUs, summing to 85 s.", "LDA relaxation, 5 runs: from 10 s (12 atoms, 320 k-points, spin-polarised, 7 steps) to 39 s (24 atoms, 120 k-points, spin-polarised, 7 steps) on 16 vCPUs, summing to 1.9 min.", "LDA single point, 3 runs (12 atoms, spin-polarised, light settings): from 25 s (240 k-points) to 51 s (245 k-points) on 4 vCPUs (AMD EPYC), summing to 2.0 min.", "LDA single point (12 atoms, 245 k-points, spin-polarised, light settings): 6.2 min on 16 vCPUs (Intel Xeon).", "LDA single point with band energies (12 atoms, 405 k-points, bands at 138 k-points): 14 s on 4 vCPUs (AMD EPYC).", "Together these used 3.6 vCPU-hours."]}}